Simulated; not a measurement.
{"formula": "RbURuO6", "space_group": "Imma", "property": "magnetic ground state among collinear orders", "method": {"name": "r²SCAN", "program": "dft", "known_error": "On insulators without a U in our tests, it told rightly whether a magnet has a net moment or is an antiferromagnet in 124 of 135, missed measured ordered moments by 0.4 μB on average, and gave an order to 9 of 22 that really have none. Its competing phases and elements may have used any of our builds. Put on one zero, their energies agreed within 0.13 meV per atom in nine of ten, but about one magnetic run in fifty ended in another state."}, "notes": ["The moments are spins alone, and a site's is that within a sphere whose radius is about 0.4 of its atom's shortest bond. That holds only a third to three quarters of a 4d or 5d ion's spin.", "A label such as O3 counts that element's sites, in the structure's order.", "The values with spin–orbit coupling rest on a further run, with no atom moved and the spins started along c. All the others leave it out.", "The magnetic orders were compared without spin–orbit coupling, which is strong on Ru, and can change which is lowest."], "caution": "Some of these results are doubtful; see the notes after them.", "values": {"magnetic_order": "antiferromagnetic", "kind_of_order_is_decided_in_this_method": true, "net_moment_μB_per_formula_unit": 0.0, "site_moments_μB": {"Ru": [1.29, -1.29], "O3": [0.06, -0.06]}, "with_spin_orbit": {"sizes_of_spin_moments_μB": {"Ru": 1.28}}, "without_it_on_the_same_k_points": {"sizes_of_spin_moments_μB": {"Ru": 1.29}}, "list_of_orders": [{"order": "the ground state's order (spins opposed in all of the Ru–Ru pairs at 3.61 Å and all at 6.57 Å)", "energy_meV_per_magnetic_atom": -162}, {"order": "spins opposed in all of the Ru–Ru pairs at 3.61 Å and half at 6.57 Å", "energy_meV_per_magnetic_atom": -161}, {"order": "spins opposed in all of the Ru–Ru pairs at 3.61 Å and none at 6.57 Å", "energy_meV_per_magnetic_atom": -155}, {"order": "spins opposed in half of the Ru–Ru pairs at 3.61 Å and half at 6.57 Å", "energy_meV_per_magnetic_atom": -93}, {"order": "parallel spins", "energy_meV_per_magnetic_atom": 0}]}, "structure": {"cell": {"a": 7.229, "b": 7.818, "c": 10.518}, "sites": [["Rb", "4e", 0, 0.25, 0.5974], ["U", "4a", 0, 0, 0], ["Ru", "4c", 0.25, 0.25, 0.25], ["O", "4e", 0, 0.25, 0.2962], ["O", "4e", 0, 0.25, 0.9211], ["O", "16j", 0.2054, 0.0732, 0.1232]], "relaxed_in": "r²SCAN", "starting_structure": "a calculated one from the Alexandria database"}, "ground_state": {"method": "r²SCAN", "program": "dft", "energy_above_hull_meV_per_atom": 25}, "notes_on_the_results": {"notes": ["By their coarse meshes of k-points, the list's energies can be several meV off.", "Spins are opposed in all of the Ru–Ru pairs at 3.61 Å. The spins form alternating (101) layers, 3.0 Å apart. The pairs that O bridges at over 140° are Ru–O–Ru at 3.61 Å (150°), all opposed.", "This is the lowest state found from eight collinear starts. The list's distances and energies, per Ru, are from rougher runs with fewer k-points, on the structure relaxed from parallel spins. With the two compared states relaxed and with the full k-points, this state lies 183 meV per Ru below parallel spins. The list leaves out further states, from +2.6 up. In the list, the state at 0 is a metal.", "Without a U, the gap in r²SCAN of a compound with moments on an open d shell can be several times too narrow."]}}